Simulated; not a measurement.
{"layers_of": "iPr-dad", "formula": "C8H16N2", "series": "Only the coverage changes.", "abbreviations": {"iPr-dad": "1,4-diisopropyl-1,4-diazabutadiene, C8H16N2"}, "face": "NiSi₂(111)", "about": "Part of a network of reactions for the thermal atomic layer deposition of NiSi2 on itself. The slab was cut from the crystal at rev-vdW-DF2's lattice (a = 5.437 Å), and is 10.9 Å thick, with its lowest 50% of atoms held and Si outermost. In rev-vdW-DF2 it had the lowest surface energy of 18 endings of 9 low-index faces that aren't polar, each in its smallest cell, at chemical potentials midway between those of the film's equilibria with its two neighbouring solids. In rev-vdW-DF2's tests of this slab with Cl, CO and an adatom, a finer k-mesh than the energies' moved an energy of adsorption by up to 0.02 eV (2.5%), a wider cell (where the site was the same) by 0.009 eV (1.1%), and more held layers by 0.01 eV (1.2%), where the percentages are of those energies' mean size.", "method": "Plane-wave PAW DFT in our DFT code. rev-vdW-DF2 made the structures and vibrations, from starts that learned potentials proposed, and r²SCAN+rVV10, optB88-vdW and RPBE are single points on those structures. optB88-vdW is close kin to rev-vdW-DF2, so their agreement shows little. RPBE has no dispersion, so it binds large fragments too weakly, to the slab and to each other. A star marks what is adsorbed. Energies are electronic, with no zero-point energy unless they say so. PET-MAD ran with D3 dispersion. The slab is Ni48Si96, with its lowest 72 atoms held, in a cell of 1.54 nm² by 32.5 Å, with a dipole correction. Its k-mesh is 2×2 shifted for structures and 2×2 shifted for energies, which are extrapolated from a Gaussian smearing of 0.2 eV. Each energy had a search for lower electronic states. rev-vdW-DF2's also tested for a magnet, and the other methods have spin only where it found one. Each layer is the lowest that was found with every copy whole and touching the slab, and with no atom of the slab over about 1.8 Å from its site. It has to repeat with the cell, so an order that doesn't fit is missed. Copies may not come within bonding distance, of about 1.25 single bonds, except by metal, Si or B atoms, or as bare P. Nothing here tests a layer against breaking up, or against a compound of the film. The cell holds only a few copies, and some counts can't pack evenly in it. So where the binding jumps, and by how much, depends on the cell as well as on the ligand. ", "known_errors": ["Against 9 binding energies of H, O and small molecules on Ru, Rh and Ir, derived from measurements, the mean absolute error was 0.33 eV (29% of the mean size) in rev-vdW-DF2, 0.49 (43%) in r²SCAN+rVV10, 0.33 (29%) in optB88-vdW and 0.29 (25%) in RPBE. In rev-vdW-DF2, all of them were too strong. RPBE's error is mostly that of NH₃ and two alkanes, which it binds too weakly or not at all. In rev-vdW-DF2, 7 differences between them of over 0.2 eV (0.61 on average) were 25% off, and 100% had the right sign. So rev-vdW-DF2 missed our pass mark (0.2 eV and 25%, with differences under 50% off and 85% right in sign). Trends between faces are barely tested. No measured case had a halogen, a precursor or a large ligand, or was on Mo or a compound.", "Against the 7 densest layers seen in vacuum on Ru and Rh, the mean absolute error was 0.10 of a layer (17% of the mean size) in rev-vdW-DF2, 0.14 (23%) in r²SCAN+rVV10, 0.10 (17%) in optB88-vdW and 0.08 (14%) in RPBE. Ours end where one more molecule binds by under 30 kT, partly at assumed temperatures, and Cl's and Br's were 56% and 31% too dense in rev-vdW-DF2, though slow sticking may limit the measured ones. Against 2 measured falls of binding with coverage on Ru, the mean absolute error was 0.18 eV (41% of the mean size) in rev-vdW-DF2, 0.15 (34%) in r²SCAN+rVV10, 0.18 (40%) in optB88-vdW and 0.07 (16%) in RPBE. So rev-vdW-DF2 met our pass mark (20% in the layers, and 0.2 eV and 50% in the falls). No measured case was of a large ligand, or on Mo or a compound.", "For 42 random fragments and faces, a search twice as long from another seed differed by 0.010 eV a copy on average over 216 counts (4% of their mean change with coverage), and 0.24 at worst, where no atom of the slab had moved by over 0.8 Å. Where one had, it was 0.037 eV a copy on average over 69 counts (11% of their mean change with coverage), and 0.23 at worst.", "In 54 random cases with no spin in the narrower cells, VASP's r²SCAN+rVV10 gave the changes in a copy's mean energy with coverage within 0.011 eV of this program's on average (2.4% of their mean size), and 0.05 eV at worst."], "search": "At each count the learned potential PET-MAD began 48 to 96 relaxations, of ordered and random arrangements and of changes to the lowest. Another learned potential also ranked the lowest, with short anneals. DFT relaxed up to 5 of each count, and a lower one may exist.", "reaction": "iPr-dad(g) → iPr-dad*", "how_to_read": "A further copy's energy is the mean for those added since the row before. Structures have z from the clean slab's highest atom, and leave out H. Distances between copies leave out H.", "clean_face_in_rev-vdW-DF2": {"sides_Å": [[13.32, 0.0], [-6.66, 11.53]], "repeats_of_its_smallest_cell": 12, "work_function_eV": 4.74, "highest_atoms_Å": "Si -1.11 9.62 -1.45; Si -1.11 5.77 -1.45; Si 2.22 7.70 -1.45; Si 5.55 9.62 -1.45; Si 2.22 3.85 -1.45; Si 5.55 5.77 -1.45; Si 8.88 7.69 -1.45; Si 2.22 0.01 -1.45; Si 5.55 1.93 -1.45; Si 8.88 3.85 -1.45; Si 8.88 0.01 -1.45; Si 12.21 1.93 -1.45; Ni -2.22 7.69 -0.73; Ni 11.10 3.85 -0.73; Ni 1.11 5.77 -0.73; Ni 4.44 7.69 -0.73; Ni 1.11 1.93 -0.73; Ni 4.44 3.85 -0.73; Ni 7.77 5.77 -0.73; Ni 7.77 9.62 -0.73; Ni 4.44 0.01 -0.73; Ni 7.77 1.93 -0.73; Ni 1.11 9.62 -0.73; Ni 11.10 0.01 -0.73; Si -3.33 9.62 0.00; Si -3.33 5.77 0.00; Si 0.00 7.70 0.00; Si 3.33 9.62 0.00; Si 0.00 3.85 0.00; Si 3.33 5.77 0.00; Si 6.66 7.69 0.00; Si 0.00 0.00 0.00; Si 3.33 1.93 0.00; Si 6.66 3.85 0.00; Si 6.66 0.01 0.00; Si 9.99 1.93 0.00"}, "layers": [{"copies": 1, "per_nm²": 0.7, "each_further_copy_eV": {"rev-vdW-DF2": -2.68, "r²SCAN+rVV10": -2.99, "optB88-vdW": -2.84, "RPBE": -0.89, "range": "2.10 eV, 89% of their mean size (0.31 eV without RPBE)", "signs": "agree"}, "in_rev-vdW-DF2": {"copies_by_their_bonds": {"N to 1 Si (×2)": 1}, "bonds_to_the_slab_Å": {"N–Si": "1.75"}, "mean_bader_charge_e": -1.4, "work_function_eV": 4.19, "largest_move_of_a_slab_atom_Å": 0.16, "structure_Å": "C 8.22 6.05 3.48; C 9.36 6.57 2.60; C 10.38 7.39 3.39; N 9.97 5.45 1.83; C 10.71 4.53 2.58; C 10.71 3.17 2.58; N 9.97 2.26 1.83; C 9.36 1.14 2.60; C 10.39 0.32 3.39; C 8.23 1.66 3.48"}}, {"copies": 2, "per_nm²": 1.3, "each_further_copy_eV": {"rev-vdW-DF2": -2.83, "r²SCAN+rVV10": -3.15, "optB88-vdW": -3.06, "RPBE": -0.83, "range": "2.32 eV, 94% of their mean size (0.32 eV without RPBE)", "signs": "agree"}, "mean_of_all_copies_eV": {"rev-vdW-DF2": -2.75, "r²SCAN+rVV10": -3.07, "optB88-vdW": -2.95, "RPBE": -0.86}, "in_rev-vdW-DF2": {"copies_by_their_bonds": {"N to 1 Si (×2)": 2}, "bonds_to_the_slab_Å": {"N–Si": "1.76"}, "to_the_nearest_other_copy_Å": "4.48", "mean_bader_charge_e": -1.43, "work_function_eV": 3.93, "largest_move_of_a_slab_atom_Å": 0.16, "structure_Å": "C -5.11 9.90 3.46; C -3.96 10.42 2.60; C -2.94 11.23 3.40; N -3.35 9.30 1.83; C -2.61 8.38 2.59; C -2.61 7.03 2.59; N -3.35 6.11 1.83; C -3.97 4.99 2.60; C -2.96 4.18 3.41; C -5.12 5.52 3.46; C 1.55 9.91 3.46; C 2.70 10.42 2.60; C 3.72 11.23 3.40; N 3.31 9.30 1.83; C 4.05 8.38 2.59; C 4.05 7.03 2.59; N 3.31 6.11 1.83; C 2.69 4.99 2.60; C 3.70 4.18 3.41; C 1.54 5.52 3.46"}}, {"copies": 3, "per_nm²": 2.0, "each_further_copy_eV": {"rev-vdW-DF2": -0.52, "r²SCAN+rVV10": -0.78, "optB88-vdW": -0.83, "RPBE": 2.89, "range": "3.72 eV, 296% of their mean size (0.31 eV without RPBE)", "signs": "differ, but only by RPBE's"}, "mean_of_all_copies_eV": {"rev-vdW-DF2": -2.01, "r²SCAN+rVV10": -2.3, "optB88-vdW": -2.24, "RPBE": 0.39}, "in_rev-vdW-DF2": {"copies_by_their_bonds": {"N to 1 Si (×2)": 3}, "bonds_to_the_slab_Å": {"N–Si": "1.76 to 1.82"}, "to_the_nearest_other_copy_Å": "3.24 to 3.45", "mean_bader_charge_e": -1.44, "work_function_eV": 3.72, "largest_move_of_a_slab_atom_Å": 0.34, "structure_Å": "C -5.18 7.79 3.20; C -4.51 9.13 2.85; C -4.04 9.79 4.15; N -3.41 8.98 1.87; C -2.25 8.32 2.37; C -2.08 6.98 2.42; N -2.91 5.97 1.94; C -2.92 4.72 2.76; C -2.50 4.93 4.22; C -4.32 4.11 2.75; C 1.24 8.88 3.55; C 1.91 9.86 2.60; C 2.38 11.12 3.31; N 2.98 9.19 1.81; C 3.95 8.48 2.54; C 4.07 7.13 2.61; N 3.28 6.15 2.00; C 2.70 5.11 2.91; C 3.31 5.13 4.32; C 1.19 5.27 3.08; C -0.66 -0.61 4.14; C -0.96 0.24 2.91; C -1.65 1.55 3.29; N 0.25 0.52 2.07; C 1.21 1.19 2.83; C 2.50 1.64 2.76; N 3.49 1.68 1.79; C 4.89 1.64 2.31; C 5.30 2.84 3.15; C 5.17 0.34 3.06"}}, {"copies": 4, "per_nm²": 2.6, "mean_of_all_copies_eV": {"rev-vdW-DF2": -1.05, "r²SCAN+rVV10": -1.31, "optB88-vdW": -1.27, "RPBE": 1.5}, "in_rev-vdW-DF2": {"copies_by_their_bonds": {"C to 1 Ni; C to 1 Ni and 1 Si; N to 1 Si (×2)": 1, "N to 1 Si": 1, "C to 1 Si; N to 1 Si (×2)": 1, "N to 1 Si (×2)": 1}, "bonds_to_the_slab_Å": {"C–Ni": "2.16 to 2.25", "C–Si": "1.92 to 2.39", "N–Si": "1.76 to 1.96"}, "to_the_nearest_other_copy_Å": "3.20 to 3.22", "mean_bader_charge_e": -1.33, "work_function_eV": 3.43, "largest_move_of_a_slab_atom_Å": 1.46, "structure_Å": "C 2.79 2.05 4.29; C 3.21 2.76 2.99; C 2.81 4.22 3.16; N 2.67 2.12 1.78; C 1.37 2.54 1.42; C 0.21 1.78 1.46; N 0.16 0.39 1.76; C -0.65 -0.03 2.92; C -1.86 0.87 3.17; C 0.19 -0.07 4.19; C 0.05 9.51 6.72; C 0.58 10.62 5.81; C 1.65 11.44 6.56; N 1.13 10.04 4.59; C 1.44 10.90 3.64; C 2.18 10.71 2.45; N 2.99 9.71 2.03; C 3.56 8.68 2.94; C 2.64 7.50 3.13; C 3.94 9.17 4.34; C -3.02 9.74 4.28; C -2.80 10.37 2.91; C -1.78 11.49 3.00; N -2.35 9.32 1.92; C -1.25 8.70 2.28; C -0.40 7.60 1.71; N -0.81 6.21 1.97; C -1.28 5.91 3.34; C -0.33 6.39 4.44; C -1.51 4.41 3.50; C 6.66 2.84 4.22; C 7.26 2.88 2.81; C 8.77 3.07 2.97; N 6.70 3.95 1.92; C 5.89 4.88 2.55; C 5.82 6.23 2.45; N 6.73 7.14 1.87; C 7.73 7.61 2.86; C 8.62 6.47 3.32; C 7.07 8.21 4.09"}}, {"copies": 5, "per_nm²": 3.3, "mean_of_all_copies_eV": {"rev-vdW-DF2": 0.43, "r²SCAN+rVV10": 0.21, "optB88-vdW": 0.23, "RPBE": 3.34}, "in_rev-vdW-DF2": {"copies_by_their_bonds": {"C to 1 Si; N to 1 Si (×2)": 2, "N to 1 Si": 1, "C to 1 Ni; N to 1 Si (×2)": 1, "C to 1 Si; N to 1 Si": 1}, "bonds_to_the_slab_Å": {"C–Ni": "2.09", "C–Si": "2.08 to 2.35", "N–Si": "1.78 to 1.95"}, "to_the_nearest_other_copy_Å": "2.86 to 2.96", "mean_bader_charge_e": -1.24, "work_function_eV": 2.75, "largest_move_of_a_slab_atom_Å": 1.31, "structure_Å": "C 2.57 0.85 6.78; C 3.63 1.68 6.05; C 4.91 1.76 6.89; N 3.75 1.21 4.67; C 4.93 0.98 4.18; C 5.15 0.68 2.78; N 6.19 0.06 2.19; C 7.03 -0.90 2.94; C 7.01 -0.88 4.48; C 8.49 -0.82 2.50; C -3.91 9.78 4.19; C -3.67 10.27 2.78; C -4.73 11.24 2.36; N -3.39 9.25 1.77; C -3.16 7.99 2.12; C -2.15 7.23 1.43; N -0.80 7.79 1.64; C -0.27 7.31 2.93; C 1.21 7.59 3.14; C -1.06 7.81 4.14; C 6.81 6.85 6.45; C 8.01 7.18 5.55; C 9.19 6.28 5.93; N 7.80 7.22 4.07; C 6.69 7.69 3.64; C 6.14 7.95 2.27; N 5.26 9.16 2.32; C 4.94 9.89 3.60; C 6.09 10.39 4.49; C 3.91 9.28 4.57; C 7.29 4.30 4.12; C 7.25 3.48 2.84; C 7.90 2.16 3.19; N 7.76 4.20 1.66; C 9.11 4.77 1.80; C 10.05 3.81 2.36; N 10.34 2.61 1.90; C 10.89 1.55 2.80; C 10.80 1.77 4.34; C 12.30 1.11 2.39; C 4.30 3.76 3.48; C 4.39 5.14 2.87; C 4.08 6.12 3.99; N 3.42 5.31 1.78; C 2.31 4.54 1.96; C 1.07 5.02 1.71; N -0.09 4.24 1.92; C -0.25 3.71 3.30; C 0.90 2.91 3.91; C -0.64 4.69 4.42"}}], "denser_layers": "The search stopped once further copies bound over 3.5 eV more weakly than a lone one on PET-MAD. Beyond 3 in the cell further copies are unbound against iPr-dad(g) in every method, so those rows are forced packings. A real layer may saturate well before that, or take up more by rebuilding the face further.", "whether_the_methods_agree_on_further_copies": {"margin_eV": 0.05, "on_each_member's_sign": {"agree": 2, "disagree": 1}, "on_each_pair's_order": {"agree": 2, "disagree": 1}}, "doubts": ["Some of these results are doubtful; see the notes after them."], "notes_on_the_results": {"doubts": ["With 4, 5 in the cell, atoms of the slab move by up to 1.5 Å, which the listed structures don't show. So those energies include a lifting of atoms or a rebuilding of the face, which wasn't searched for itself. They can lie several eV a cell above the lowest, so no further copy's energy is listed between such a row and the next."]}, "run_times": ["a search for a fragment's layers with the learned potential PET-MAD (274 atoms): 6,509 s on 16 vCPUs (AMD EPYC).", "anneals by molecular dynamics, and relaxations with a learned potential, and not DFT, 5 runs (170 to 274 atoms): 138 to 160 s each on one shared H100.", "relaxations with a learned potential, and not DFT, 5 runs (170 to 274 atoms): 2 to 11 s each on one shared H100.", "rev-vdW-DF2 relaxation of a slab in our DFT code, 22 runs (144 to 274 atoms): 56 to 1,390 s each on 16 vCPUs (AMD EPYC, Intel Xeon).", "rev-vdW-DF2 single point on a slab in our DFT code, with a search for lower electronic states, 7 runs (144 to 274 atoms): 79 to 2,541 s each on 16 vCPUs (AMD EPYC, Intel Xeon).", "r²SCAN+rVV10 single point on a slab in our DFT code, with a search for lower electronic states, 6 runs (144 to 274 atoms): 226 to 514 s each on 16 vCPUs (AMD EPYC).", "optB88-vdW single point on a slab in our DFT code, with a search for lower electronic states, 6 runs (144 to 274 atoms): 64 to 124 s each on 16 vCPUs (AMD EPYC).", "RPBE single point on a slab in our DFT code, with a search for lower electronic states, 6 runs (144 to 274 atoms): 70 to 227 s each on 16 vCPUs (AMD EPYC, Intel Xeon)."]}